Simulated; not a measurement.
{"formula": "Sm3NbO4S3", "space_group": "Pna2_1", "property": "refractive index and optical absorption", "method": {"name": "r²SCAN by independent particles, moved to HSE06's gap, without excitons, local fields, phonons or spin–orbit coupling", "program": "our DFT code", "known_error": "We have no test with 4f electrons held in the core, and in our tests on 54 other crystals with direct gaps over 1.2 eV, it missed the refractive index measured below the gap by 3% on average."}, "notes": ["The 4f electrons of Sm are held in the core, so every transition from or to them is missing, and the real crystal can absorb light below these onsets.", "The onsets share the error of HSE06's gap. In our tests on 25 oxides of early transition metals to which it gave 2 to 4 eV, HSE06 missed the measured gap, mostly an edge of absorption, by 0.4 eV on average, and was usually too wide.", "The remaining notes are on the crystal's structure and ground state.", "Sm is calculated as trivalent, with its 4f electrons held in the core, so their moment and levels are left out. Its PAW file is pslibrary's, regenerated with an added f projector that was set by agreement with VASP.", "Sm's empty 4f level may really lie below the conduction band, and narrow the gap.", "The gap in r²SCAN is usually too narrow, unless a real 4f level lies inside it."], "structure": {"cell": {"a": 6.704, "b": 14.314, "c": 7.672}, "sites": [["Sm", "4a", 0.2178, 0.1555, 0], ["Sm", "4a", 0.2226, 0.9174, 0.2436], ["Sm", "4a", 0.2284, 0.1663, 0.4886], ["Nb", "4a", 0.1774, 0.9273, 0.7569], ["O", "4a", 0.1172, 0.8656, 0.9705], ["O", "4a", 0.1236, 0.8876, 0.5252], ["O", "4a", 0.1328, 0.0725, 0.2552], ["O", "4a", 0.1419, 0.0613, 0.7376], ["S", "4a", -0.0014, 0.7283, 0.2527], ["S", "4a", 0.0287, 0.4925, 0.4659], ["S", "4a", 0.0497, 0.2979, 0.2347]], "relaxed_in": "r²SCAN", "starting_structure": "a measured one from the Crystallography Open Database"}, "values": {"refractive_index_at_long_wavelengths": 2.41, "electronic_permittivity": 5.83, "refractive_index_at_589_nm": 2.52, "refractive_index_at_589_nm_by_polarisation": {"along a": 2.54, "along b": 2.49, "along c": 2.53}, "birefringence_at_long_wavelengths": 0.037, "birefringence_at_589_nm": 0.042, "abbe_number": 17, "onset_of_direct_absorption_at_1_per_μm_eV": 3.58, "onset_above_band_gap_eV": 0.07, "onset_of_direct_absorption_at_10_per_μm_eV": 3.68, "direct_absorption_at_589_nm_per_μm": 0, "efficiency_of_an_ideal_solar_cell_0.5_μm_thick_by_direct_absorption_percent": 1.0}, "ground_state": {"method": "r²SCAN", "program": "our DFT code", "energy_above_hull_meV_per_atom": 0, "magnetic_order_without_4f_moments": "none"}, "notes_on_the_results": {"notes": ["Every transition is moved up by 0.73 eV, which makes the least direct gap 3.51 eV, as in HSE06. That is also its band gap.", "The transition across r²SCAN's least direct gap, at Γ, is weak: its Kane energy 2|p|²/m is 0.01 eV, as a mean over polarisations (0.00 along a, 0.04 along b and 0.00 along c). That is summed over the 2 transitions within about 0.03 eV of the lowest. The first transition at that point whose mean Kane energy is 1 eV or more lies 1.13 eV higher.", "The polarisations' onsets lie close together: their spread, from where one reaches 1 per μm to where all do, is 0.02 eV.", "Up to 11 eV, the mean ε₂, smoothed by 0.1 eV, has a peak of 10 at 6.9 eV."]}, "run_times": {"this_property": ["Our DFT code, HSE06 single point with band energies (44 atoms, 18 k-points, bands at 8 k-points): 18 min on 32 vCPUs (AMD EPYC).", "Our DFT code, r²SCAN single point with independent-particle optics (44 atoms, 24 k-points, 12-point k-mesh for the optics, 404 bands, k·p interpolation between the k-points): 98 s on 16 vCPUs (AMD EPYC).", "Our DFT code, r²SCAN single point with independent-particle optics (44 atoms, 24 k-points, 1 k-point for the optics, 153 empty bands): 47 s on 16 vCPUs (AMD EPYC).", "Together these used 10 vCPU-hours."]}}